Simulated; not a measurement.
{"what": "The passage of one Sn atom through monolayer 1T-TiS₂ with two S vacancies, one in each face and as close as they can be.", "series": ["Metals through monolayer 1T-TiS₂ with two S vacancies, one in each face and as close as they can be (the metal changes)", "Sn through openings in monolayer 1T-TiS₂ (the opening changes)", "Sn through sheets with two chalcogen vacancies, one in each face and as close as they can be (the sheet changes)"], "method": "Plane-wave PAW DFT in our DFT code, with a smooth cutoff about 360 eV, Gaussian smearing of 0.05 eV, a dipole correction and a search for lower electronic states at each minimum and top. Structures, and every value that names no other method, are from r²SCAN+rVV10 on a shifted 2×2 k-mesh, at its own lattice constant. The values of HSE06+rVV10, rev-vdW-DF2, RPBE are single points at those structures, and not their own minima or saddles. HSE06's rVV10 has our DFT code's own fitted damping. RPBE has no dispersion. Each value under energies includes the change that r²SCAN+rVV10 gave on a shifted 4×4 k-mesh. The periodic cell is neutral, with one guest, and the sheet free-standing, with no substrate, metal film or field. Energies are static, with no zero-point or thermal terms, and with collinear spin and no spin–orbit coupling.", "search": "The learned potential PET-MAD-S 1.6 proposed the structures: it dropped the atom on up to ten spots of each face (or of one, where they're alike) and put it at 16 random places in the sheet, all within 3.2 Å of the defect's middle, and relaxed 4 ways through, of which 2 had their minima relaxed in DFT. The minima and tops given here were then relaxed in r²SCAN+rVV10, with every atom free and the cell fixed, the tops by a climbing elastic band. The atom was also dropped into the widest channel in r²SCAN+rVV10 itself. The path is the lowest over all those hops, which may be joined through copies by symmetry. Hops that looked far lower than the highest weren't climbed. No path was tried on which the atom stays behind in place of one of the sheet's, so a lower route may exist.", "lab_check": "The barriers are unchecked, as we found no measured one for a metal's passage through a known opening. Against related measurements, mostly on supported sheets or bulk crystals, r²SCAN+rVV10 missed two of our marks. Taking a top under the free atom's energy plus 0.3 eV as passable, it gave 4 of 5 reported outcomes (3 of them inferred with DFT's help), but not the only one that was blocked, Au at bilayer silica. For K on graphene it gave a binding 46% (0.46 eV) stronger, and a height just over 7% lower, than those on graphite, against marks of 25% and 7%. It met our marks on 6 bond lengths in graphene's holes (1.2% off on average; 4 are EXAFS fits of N-doped carbon powders) and on adatoms' sites and magnetism (5 of 6 right, but not Co's site).", "known_errors": "The search can miss a lower path or minimum. A second one, with other random starts and twice the effort, moved 5 of 58 random cases' barriers by over 0.1 eV: one down by 0.4 eV (53%), and four up by 8 to 14%. Another learned potential led DFT to a barrier over 0.1 eV lower in 2 of 27 (by 4 to 5%), and to such a deeper minimum in 1 of 28 (by 7% of its binding). Cells about twice as large moved 10 barriers by 0.05 eV on average (1.5% of their mean, but 45% of the smallest), and their binding energies by up to 7%, though the cases that depend most on the k-mesh weren't among them. In 4 cases VASP, on the same structures, differed by up to 0.02 eV in the barrier (at most 8%) and up to 0.13 eV in the binding energy (29% of that one).", "definitions": "A minimum counts if the guest has pulled none of the sheet's atoms from its place and lies within 4.0 Å of the defect's axis, or else only where no other was found. A landing is the lowest such one that an atom dropped from that side relaxed into, which can lie within the sheet, or at which the proposed paths stopped at over 1.9 Å from the middle on that side, if the way from there has the same top. A barrier is the path's top over that landing, so it leaves out the energy to get away again afterwards. The binding energy is the free atom's and the empty sheet's, less that of the deepest minimum that counts, which needn't lie on the path. A height is over the sheet's middle plane, as that lies about the atom. The solid metal is β-Sn.", "empty_sheet": {"cell": "Ti16S30", "unstrained_lattice_constant_A": 3.411, "faces_are_alike": true, "widest_straight_channel_radius_to_the_nuclei_A": 2.22, "cell_moment_muB": {"r²SCAN+rVV10": 4.0, "HSE06+rVV10": 4.0, "rev-vdW-DF2": 3.29, "RPBE": 3.78}, "work_function_of_the_upper_face_eV": 5.61, "about": "This is the lowest form that was found from starts near the plain cut. One whose atoms have hopped to other sites could be lower.", "largest_move_as_the_opening_relaxed_A": 0.51}, "free_atom_moment_muB": {"r²SCAN+rVV10": 2.0, "HSE06+rVV10": 2.0, "rev-vdW-DF2": 2.0, "RPBE": 2.0}, "energies": {"barrier_from_above_eV": {"r²SCAN+rVV10": 1.59, "HSE06+rVV10": 1.56, "rev-vdW-DF2": 1.45, "RPBE": 1.64}, "top_over_the_free_atom_eV": {"r²SCAN+rVV10": -1.59, "HSE06+rVV10": -1.77, "rev-vdW-DF2": -1.76, "RPBE": -0.92}, "top_over_the_deepest_minimum_eV": {"r²SCAN+rVV10": 1.73, "HSE06+rVV10": 1.64, "rev-vdW-DF2": 1.59, "RPBE": 1.73}, "deepest_minimum_over_the_solid_metal_eV": {"r²SCAN+rVV10": 0.07}, "top_over_the_solid_metal_eV": {"r²SCAN+rVV10": 1.8}, "deepest_minimum_over_an_adatom_on_the_perfect_sheet_eV": {"r²SCAN+rVV10": 0.13, "HSE06+rVV10": -0.26, "rev-vdW-DF2": 0.17, "RPBE": 0.24}, "top_over_an_adatom_on_the_perfect_sheet_eV": {"r²SCAN+rVV10": 1.86, "HSE06+rVV10": 1.37, "rev-vdW-DF2": 1.76, "RPBE": 1.97}}, "rates": {"about": "log₁₀ of the passages a second of an atom at the upper landing, by Arrhenius's law with an assumed, and not calculated, attempt frequency of 10¹³ per second. It leaves out getting away on the far side, and the atom's leaving by easier ways.", "at_100_C": {"r²SCAN+rVV10": -8.5, "HSE06+rVV10": -8.1, "rev-vdW-DF2": -6.6, "RPBE": -9.1, "spread_in_decades": 2.6}, "at_400_C": {"r²SCAN+rVV10": 1.1, "HSE06+rVV10": 1.3, "rev-vdW-DF2": 2.1, "RPBE": 0.7, "spread_in_decades": 1.4}}, "landing_from_above": {"nearest_neighbours_A": {"S": [2.55, 2.65, 2.66], "Ti": [3.15]}, "guest_hirshfeld_moment_muB": 0.01, "guest_bader_charge_e": 1.09, "sheet_bonds_opened": ["S–Ti from 2.51 to 4.24 Å"], "sheet_bonds_made": ["S–Ti from 4.42 to 2.50 Å"], "largest_move_of_a_sheet_atom_A": 2.35, "cell_moment_muB": {"r²SCAN+rVV10": 1.88, "HSE06+rVV10": 2.0, "rev-vdW-DF2": 1.02, "RPBE": 1.06}, "work_function_of_the_upper_face_eV": 5.48}, "deepest_minimum": {"height_A": 2.42, "nearest_neighbours_A": {"S": [2.57, 2.73], "Ti": [3.04]}, "guest_hirshfeld_moment_muB": 0.04, "guest_bader_charge_e": 0.54, "sheet_bonds_opened": ["S–Ti from 2.51 to 4.28 Å"], "sheet_bonds_made": ["S–Ti from 4.42 to 2.43 Å"], "largest_move_of_a_sheet_atom_A": 2.84, "cell_moment_muB": {"r²SCAN+rVV10": 3.99, "HSE06+rVV10": 0.0, "rev-vdW-DF2": 2.73, "RPBE": 3.24}, "about_the_moments": "On so coarse a k-mesh a hybrid can give a sheet with little or no gap a false moment.", "work_function_of_the_upper_face_eV": 5.53}, "top_of_the_path": {"height_A": 0.99, "nearest_neighbours_A": {"S": [2.64], "Ti": [2.83, 2.9, 3.12]}, "guest_hirshfeld_moment_muB": 0.01, "guest_bader_charge_e": 0.37, "sheet_bonds_opened": ["S–Ti from 2.30 to 4.02 Å"], "sheet_bonds_made": ["S–Ti from 3.79 to 2.42 Å"], "largest_move_of_a_sheet_atom_A": 1.87, "cell_moment_muB": {"r²SCAN+rVV10": 2.0, "HSE06+rVV10": 2.0, "rev-vdW-DF2": 1.67, "RPBE": 1.89}, "work_function_of_the_upper_face_eV": 5.53, "energy_of_bending_the_sheet_alone_eV": 1.98}, "path": {"about": "From above to below, in r²SCAN+rVV10, without the finer mesh. Energies count from the landing from above, and the images' include the smearing's entropy.", "steps": [{"minimum_eV": 0.0, "height_A": 2.85, "nearest_neighbours_A": {"S": [2.55, 2.65, 2.66], "Ti": [3.15]}}, {"hop": "a copy of another by symmetry", "top_eV": 1.58, "images_height_A": [2.85, 2.03, 1.74, 1.83, 1.71, 1.39, 0.99, 0.24, -0.6], "images_eV": [0.0, 0.28, 0.83, 0.7, 0.84, 1.47, 1.58, 1.33, 1.1], "images_cell_moment_muB": [1.9, 1.0, 2.0, 1.9, 1.9, 1.9, 4.0, 4.0, 2.0], "its_dips_relaxed": [{"minimum_eV": -0.15, "height_A": 2.42, "nearest_neighbours_A": {"S": [2.57, 2.73], "Ti": [3.04]}}]}, {"minimum_eV": 1.1, "height_A": -0.6, "nearest_neighbours_A": {"S": [2.48, 2.52], "Ti": [2.92, 2.99]}}, {"hop": "a copy of another by symmetry", "top_eV": 1.26, "images_height_A": [-0.6, -1.25, -1.85, -2.1, -2.31, -2.32, -2.35], "images_eV": [1.1, 1.18, 1.26, 0.81, 0.34, 0.28, 0.2], "images_cell_moment_muB": [2.0, 4.0, 4.0, 4.0, 4.0, 4.0, 4.0]}, {"minimum_eV": 0.19, "height_A": -2.35, "nearest_neighbours_A": {"S": [2.63, 2.65], "Ti": [3.17, 3.19]}}, {"hop": "climbed", "top_eV": 0.51, "images_height_A": [-2.35, -2.35, -2.37, -2.45, -2.48, -2.49, -2.59, -2.61, -2.85], "images_eV": [0.19, 0.3, 0.3, 0.24, 0.51, 0.21, 0.24, 0.22, 0.0], "images_cell_moment_muB": [4.0, 4.0, 4.0, 4.0, 1.0, 1.0, 1.9, 2.0, 1.9], "its_dips_relaxed": [{"minimum_eV": 0.22, "height_A": -2.42, "nearest_neighbours_A": {"S": [2.58], "Ti": [3.09, 3.21]}}]}, {"minimum_eV": 0.0, "height_A": -2.85, "nearest_neighbours_A": {"S": [2.55, 2.65, 2.66], "Ti": [3.15]}}], "crosses_this_far_from_the_axis_A": 1.0, "higher_paths_tops_eV": [1.93]}, "structures": {"about": "Cartesian positions in Å, from r²SCAN+rVV10, of the guest and of 24 of the sheet's atoms about its way.", "cell": [[13.645, 0.0, 0.0], [-6.822, 11.817, 0.0], [0.0, 0.0, 17.0]], "empty": ["Ti -1.10 1.92 0.00", "Ti -2.64 4.57 0.00", "S -0.89 3.58 1.48", "S -2.65 2.56 -1.48", "Ti 1.10 -1.92 0.00", "S 2.65 -2.56 1.48", "S 0.89 -3.58 -1.48", "Ti 2.85 1.65 -0.14", "S 4.23 0.52 1.38", "S 2.38 -0.47 -1.25", "Ti 0.89 4.48 -0.01", "S 2.57 3.41 1.38", "S 0.79 2.30 -1.25", "S -0.85 5.42 -1.43", "Ti 4.32 -1.47 -0.01", "S 4.38 2.52 -1.50", "Ti -4.32 1.47 0.01", "S -2.38 0.47 1.25", "S -4.23 -0.52 -1.38", "S -4.27 3.44 1.43", "Ti -0.89 -4.48 0.01", "Ti -2.85 -1.65 0.14", "S -0.79 -2.30 1.25", "S -2.57 -3.41 -1.38"], "landing_from_above": ["Sn 0.83 -0.89 2.54", "Ti -1.33 1.81 0.59", "Ti -2.59 4.61 0.06", "S -0.86 3.70 1.67", "S -2.43 2.43 -1.23", "Ti 1.20 -1.72 -0.47", "S 2.59 -2.38 1.24", "S 0.87 -3.56 -1.72", "Ti 2.95 1.43 -0.20", "S 4.30 0.48 1.30", "S 2.69 -0.43 -1.74", "Ti 0.86 4.82 0.21", "S 2.46 3.31 1.16", "S 0.64 0.59 0.34", "S -0.80 5.39 -1.34", "Ti 4.44 -1.47 -0.25", "S 4.36 2.52 -1.60", "Ti -4.39 1.51 0.10", "S -2.72 0.44 1.71", "S -4.19 -0.44 -1.34", "S -4.32 3.53 1.44", "Ti -0.89 -4.57 -0.16", "Ti -2.89 -1.54 0.21", "S -0.71 -2.28 1.05", "S -2.55 -3.29 -1.36"], "deepest_minimum": ["Sn 1.77 0.21 2.24", "Ti -1.06 1.58 -0.01", "Ti -2.55 4.46 0.21", "S -0.81 3.33 1.52", "S -2.65 2.47 -1.31", "Ti 1.22 -1.57 -0.51", "S 2.35 -2.31 1.39", "S 0.87 -3.61 -1.46", "Ti 2.70 1.58 -0.31", "S 4.18 0.47 1.39", "S 2.79 -0.49 -1.67", "Ti 0.85 4.43 0.07", "S 2.52 3.25 1.40", "S 0.77 2.39 -1.36", "S -0.88 5.38 -1.28", "Ti 4.40 -1.55 -0.01", "S 4.44 2.48 -1.48", "Ti -4.37 1.50 0.25", "S -2.51 0.43 1.52", "S -4.38 -0.45 -1.34", "S -4.26 3.44 1.64", "Ti -0.86 -4.80 -0.14", "Ti -2.86 -1.37 0.00", "S -0.79 -0.61 -1.02", "S -2.50 -3.42 -1.21"], "top_of_the_path": ["Sn 0.31 0.96 0.97", "Ti -2.16 2.21 1.52", "Ti -2.46 4.58 0.06", "S -0.72 3.96 1.76", "S -2.39 2.25 -0.76", "Ti 1.26 -1.73 -0.29", "S 2.68 -2.47 1.25", "S 0.91 -3.55 -1.61", "Ti 2.82 1.52 -0.38", "S 4.21 0.45 1.20", "S 2.62 -0.49 -1.69", "Ti 0.95 4.42 -0.05", "S 2.59 3.30 1.32", "S 0.75 2.32 -1.24", "S -0.82 5.29 -1.45", "Ti 4.40 -1.49 -0.27", "S 4.43 2.56 -1.60", "Ti -4.46 1.35 0.20", "S -3.09 0.18 1.93", "S -4.19 -0.48 -1.32", "S -4.23 3.46 1.63", "Ti -0.80 -4.54 -0.12", "Ti -2.90 -1.58 0.25", "S -0.66 -1.84 1.00", "S -2.52 -3.32 -1.35"]}, "run_times": ["relaxation with r²SCAN+rVV10 in our DFT code (3 atoms): 6 s on 8 vCPUs (AMD EPYC).", "starting structures, relaxed by the learned potential PET-MAD-S 1.6 (46 atoms): 52 s on 4 vCPUs (AMD EPYC).", "r²SCAN+rVV10 relaxations in our DFT code, with searches for lower electronic states, 25 runs (46 to 47 atoms): 158 to 1,932 s each on 16 vCPUs (AMD EPYC, Intel Xeon).", "a search for resting places and paths, by the learned potential PET-MAD-S 1.6 (47 atoms): 400 s on 8 vCPUs (Intel Xeon).", "r²SCAN+rVV10 climbing elastic band in our DFT code, with a search for lower electronic states at its top, 5 runs (47 atoms): 680 to 4,364 s each on 16 vCPUs (AMD EPYC, Intel Xeon).", "single points in our DFT code, with searches for lower electronic states, by r²SCAN+rVV10, rev-vdW-DF2, RPBE, 5 runs (1 to 47 atoms): 251 to 2,934 s each on 16 vCPUs (AMD EPYC, AMD EPYC 9755, Intel Xeon).", "HSE06+rVV10 single point in our DFT code, started from r²SCAN+rVV10's, with searches for lower electronic states, 4 runs (1 to 47 atoms): 27 to 62 s each on one H100.", "single points in our DFT code, with searches for lower electronic states, by r²SCAN+rVV10 (46 atoms): 148 s on 16 vCPUs (AMD EPYC).", "HSE06+rVV10 single point in our DFT code, started from r²SCAN+rVV10's, with searches for lower electronic states (46 atoms): 56 s on one H200.", "r²SCAN+rVV10 relaxation of the solid metal in our DFT code (2 atoms): 25 s on 8 vCPUs (AMD EPYC 9755)."]}